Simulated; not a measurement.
{"formula": "LiAgHgBr4", "space_group": "Imma", "property": "spin–orbit splittings at the band edges", "method": {"name": "r²SCAN with spin–orbit coupling", "program": "dft", "known_error": "In our tests on 11 semiconductors with no atom heavier than tellurium, r²SCAN's split-off energies were typically 5% under the measured ones (in Carrier and Wei, arXiv:cond-mat/0403409), while its gaps are usually too narrow, and its spin splittings have had only one test against measurement (Sakano et al., arXiv:1205.3005)."}, "notes": ["The bands, and so the gap, were made self-consistent with spin–orbit coupling, with no atom moved.", "The crystal has an inversion, which with time reversal keeps every level twofold, so no band's spins are split.", "The remaining notes are on the crystal's structure and ground state.", "r²SCAN+rVV10 puts Cu's and Ag's filled d levels too high, so such a compound's gap is typically 1 to 2 eV too narrow, and can close."], "values": {"r²SCAN_gap_without_the_coupling_eV": 1.14, "r²SCAN_gap_with_the_coupling_eV": 1.12, "valence_top_at": "Γ", "conduction_bottom_at": "Γ", "valence_spin_splitting_meV": 0, "valence_spin_splitting_coefficient_α_eV_Å": 0, "conduction_spin_splitting_meV": 0, "conduction_spin_splitting_coefficient_α_eV_Å": 0}, "structure": {"cell": {"a": 8.048, "b": 8.205, "c": 11.514}, "sites": [["Li", "4a", 0, 0, 0], ["Ag", "4c", 0.25, 0.25, 0.25], ["Hg", "4e", 0, 0.25, 0.6276], ["Br", "8h", 0, 0.0106, 0.2364], ["Br", "8i", 0.23, 0.25, 0.0037]], "relaxed_in": "r²SCAN+rVV10", "starting_structure": "a calculated one from the Alexandria database"}, "ground_state": {"method": "r²SCAN+rVV10", "program": "dft", "energy_above_hull_meV_per_atom": 29, "magnetic_order": "none"}, "notes_on_the_results": {"notes": ["Without the coupling, neither edge is a threefold level that lies clear of the other bands, so no split-off energy is given."]}, "run_times": {"this_property": ["r²SCAN single point, 2 runs (14 atoms): 11 s (3×3×3 k-mesh) and 24 s (5×5×5 k-mesh) on 4 vCPUs (Intel Xeon).", "r²SCAN single point with band energies (14 atoms, 3×3×3 k-mesh, bands at 55 k-points): 11 s on 16 vCPUs (Intel Xeon).", "r²SCAN single point with band energies (14 atoms, 3×3×3 k-mesh, bands at 16 k-points): 18 s on 4 vCPUs (Intel Xeon).", "r²SCAN+SOC single point with band energies (14 atoms, 3×3×3 k-mesh, with a search for the band edges over many further k-points): 15 s on 16 vCPUs (Intel Xeon).", "Together these used 10 vCPU-minutes."]}}